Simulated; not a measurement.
{"formula": "Pb3TiO6", "space_group": "Cmc2_1", "property": "Bader charges", "method": {"name": "r²SCAN, with Bader's analysis of the density", "program": "our DFT code", "known_error": "In our tests on over 100 crystals, our DFT code's and VASP's mean charges of an element differed by 0.01 e in the median, and by about 0.3 e at most, in perchlorates, where our DFT code's match a calculation with all the electrons."}, "notes": ["Sites are numbered by element in the order of the structure's list, and are given only where an element's atoms differ by 0.05 e or more.", "A Bader charge is not an oxidation state: in a salt it's usually smaller, and in an alloy it also counts how the atoms share the space.", "Our own script averages the atoms' charges, and gives any maximum of the density on a bond between two like atoms of a non-metal or metalloid to those atoms.", "The values leave out spin–orbit coupling.", "The remaining notes are on the crystal's structure and ground state.", "The gap in r²SCAN is typically 20 to 30% too narrow, by our tests."], "values": {"mean_charges_e": {"Pb": 1.64, "Ti": 2.17, "O": -1.18}, "charges_of_unlike_sites_e": {"Pb1": 2.12, "Pb2": 1.4, "O1": -1.19, "O2": -1.19, "O3": -1.14, "O4": -1.22}, "mean_basin_volumes_Å3": {"Pb": 19.2, "Ti": 8.4, "O": 14.8}}, "structure": {"cell": {"a": 9.422, "b": 12.106, "c": 5.428}, "sites": [["Pb", "4a", 0, 0.092, 0], ["Pb", "8b", 0.1904, 0.3976, 0.0466], ["Ti", "4a", 0, 0.2729, 0.5668], ["O", "4a", 0, 0.234, 0.2396], ["O", "4a", 0, 0.4166, 0.5878], ["O", "8b", 0.1464, 0.0172, 0.2752], ["O", "8b", 0.1466, 0.2148, 0.7567]], "relaxed_in": "r²SCAN", "starting_structure": "a calculated one from the Alexandria database"}, "ground_state": {"method": "r²SCAN", "program": "our DFT code", "energy_above_hull_meV_per_atom": 105, "magnetic_order": "none"}, "run_times": {"this_property": ["Our DFT code, r²SCAN single point with Bader charges (20 atoms, 120 k-points): 35 s on 4 vCPUs (AMD EPYC)."]}}